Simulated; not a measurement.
{"formula": "GdAl3(BO3)4", "space_group": "R32", "property": "magnetocrystalline anisotropy and orbital moments", "method": {"name": "r²SCAN with spin–orbit coupling, in the projected form, by second variation, and then self-consistently", "program": "dft", "known_error": "On insulators of Gd and Eu in our tests, the results that passed our checks missed the measured anisotropy by up to 0.4 meV for each such atom. r²SCAN has no unique form for spins that can tilt. On 60 random magnets with small cells, in the DFT code but with older PAW data and coarser k-meshes, the spin–orbit part in its multicollinear form, which we trust less, differed from the projected form's by a median of 21%, and had the other sign for 6."}, "notes": ["These values belong to the calculated collinear order, which may well not be the real one, and another order would have others.", "A half-filled f shell has next to no orbital moment, so its own anisotropy is small. In our tests on gadolinium and on compounds of it and of europium, the results that passed our checks missed the measured anisotropy by up to 0.4 meV for each such atom in insulators, in r²SCAN, and by up to 1.8 in metals, in PBEsol.", "The anisotropy is for 0 K, and includes the dipolar energy. We haven't tested the orbital moments against measurements.", "The remaining notes are on the crystal's structure and ground state.", "The gap in r²SCAN is typically 20 to 30% too narrow, by our tests.", "r²SCAN can choose the wrong magnetic order, or give one to a crystal that really has none."], "caution": "Some of these results are doubtful; see the notes after them.", "structure": {"cell": {"a": 9.307, "c": 7.253}, "sites": [["Gd", "3a", 0, 0, 0], ["Al", "9d", 0.556, 0, 0], ["B", "3b", 0, 0, 0.5], ["B", "9e", 0.4424, 0, 0.5], ["O", "9e", 0.5908, 0, 0.5], ["O", "9e", 0.8513, 0, 0.5], ["O", "18f", 0.0335, 0.2185, 0.1898]], "relaxed_in": "r²SCAN", "starting_structure": "a measured one from the Crystallography Open Database"}, "values": {"anisotropy_constant_MJ_per_m3": -0.086, "anisotropy_energy_meV_per_magnetic_atom": -0.098, "easy_plane_at_right_angles_to": "c", "direction_is_clear_of_the_known_error": false, "spin_magnetisation_T": 0.45, "orbital_moments_μB": {"spins along c": {"Gd": 0.014}, "spins along a": {"Gd": 0.015}}}, "ground_state": {"method": "r²SCAN", "program": "dft", "energy_above_hull_meV_per_atom": 0, "magnetic_order": "ferromagnetic", "kind_of_order_is_decided_in_this_method": false}, "notes_on_the_results": {"notes": ["Spin–orbit coupling is added to the collinear state by second variation, and then self-consistently. In r²SCAN the spin moments within atomic spheres are Gd 6.88 μB. Without spin–orbit coupling, and on a rough k-mesh, the gap is about 4.4 eV. With the coupling, the narrowest in the self-consistent runs is 4.22 eV.", "The spins come out lying in the plane at right angles to c. Along c they cost 0.098 meV per magnetic atom more, so K = −0.086 MJ/m³. K is less than semilocal functionals can miss by for half-filled f shells, so which direction is easier isn't settled.", "In meV per magnetic atom, the energy along a less that along c is made of −0.094 from spin–orbit coupling in second variation, +0.003 from making it self-consistent and −0.007 from the dipolar fields between the atoms (without a sample's shape). Half the change in each element's spin–orbit energy is Gd −0.065, Al +0.000, B +0.000, O −0.009. That splits what two elements cause together equally between them, and would add up to the first part if second order were exact.", "Orbital moments are means over a site's atoms, projected on orthogonalised (Löwdin) atomic orbitals, in second variation, and positive where parallel to the atom's spin.", "The anisotropy field 2|K|/M would be 0.48 T, but no field, magnetic hardness or energy product is given as a value, since K's sign isn't settled.", "The dipolar part is summed over the spin density of the run without spin–orbit coupling. It leaves out each atom's field on itself, taking an atom to be all the points that lie nearest to it.", "In its projected form, r²SCAN sees the spin density only along the direction that is being tested, so a tilt of the spins away from that direction has no exchange field.", "The finest k-mesh has 512 points, with a smearing of 0.05 eV. The directions are compared by their free energies at that smearing. The PAW data and the cutoff, of 594 eV, are the defaults of the DFT code.", "The remaining notes are on the crystal's structure and ground state.", "The magnetic order is undecided, since the lowest states are too close to rank with confidence."]}, "run_times": {"this_property": ["r²SCAN single point (20 atoms, 4×4×4 k-mesh, spin-polarised): 28 s on 8 vCPUs (Intel Xeon).", "NumPy and SciPy, dipolar sum over the spin density: 20 s on 8 vCPUs (Intel Xeon).", "r²SCAN single point with force-theorem magnetic anisotropy, continued from the converged state (20 atoms, 4×4×4 k-mesh, 8×8×8 k-mesh for the non-self-consistent bands, spin-polarised): 2.7 min on 8 vCPUs (Intel Xeon).", "r²SCAN+SOC single point, 2 runs (20 atoms, 8×8×8 k-mesh, non-collinear): 6.7 to 14 min each on 8 vCPUs (Intel Xeon).", "Together these used 3.2 vCPU-hours."]}}